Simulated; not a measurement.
{"formula": "MgWO4", "space_group": "P2/c", "property": "the elastic constants, and the bulk, shear and Young's moduli", "method": {"name": "small strains, starting from the crystal as relaxed in r²SCAN+rVV10", "program": "our DFT code", "run_in": "r²SCAN+rVV10", "as_run": ["Our DFT code strained the relaxed crystal, in r²SCAN+rVV10."], "in_general": "The cell is strained slightly along each independent direction, its atoms are relaxed, and the elastic constants are read from the stresses, in the ground state's own method and magnetic order. The moduli are Hill's means for a dense polycrystal at 0 K. They say how a perfect crystal gives at first, and nothing of when it yields or breaks. Our DFT code, VASP or ABINIT gives the forces and stresses, and our own scripts fit the constants to them. Outside our DFT code they also relax the atoms, and they correct VASP's stress for its cutoff."}, "notes": ["Our DFT code strained the relaxed crystal, in r²SCAN+rVV10."], "structure": {"cell": {"a": 4.668, "b": 5.666, "c": 4.91, "beta": 90.44}, "sites": [["Mg", "2e", 0, 0.1709, 0.25], ["W", "2f", 0.5, 0.6831, 0.25], ["O", "4g", 0.2427, 0.1216, 0.5988], ["O", "4g", 0.2829, 0.3929, 0.0638]], "relaxed_in": "r²SCAN+rVV10", "starting_structure": "a measured one from the Crystallography Open Database"}, "values": {"bulk_modulus_in_GPa": 155, "shear_modulus_in_GPa": 71, "Young's_modulus_in_GPa": 184}, "notes_on_the_results": {"notes": ["Elastic constants in GPa (atoms relaxed under strains of about 1%, x along a and y in the plane of a and b): C₁₁ = 237, C₁₂ = 108, C₁₃ = 108, C₂₂ = 239, C₂₃ = 97.0, C₃₃ = 305, C₄₄ = 80.4, C₅₅ = 95.9, C₆₆ = 48.9, C₁₅ = 11.4, C₂₅ = −5.8, C₃₅ = 26.9, C₄₆ = −25.2.", "A polycrystal, by Hill's mean: bulk modulus 155 GPa, shear modulus 70.6 GPa, Young's modulus 184 GPa, Poisson's ratio 0.30."]}, "run_times": {"this_calculation": ["Our DFT code, r²SCAN+rVV10 relaxation in a fixed cell for the elastic constants, 9 runs (12 atoms, 150 k-points): from 11 s (3 steps) to 2.1 min (8 steps) on 16 vCPUs, summing to 7.7 min."]}}